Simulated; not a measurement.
{"property": "binding of a point defect to a dislocation", "host": "GaN", "host_structure": "wurtzite", "dislocation": "threading edge (a-type) dislocation", "burgers_vector": "1/3⟨11-20⟩, 3.18 Å long", "line": "[0001]", "glide_plane": "{1-100}", "form": "5/7 ring (rings as seen along the line)", "defect": "Ga vacancy", "series": ["Substitutes for Ga, and its vacancy, at the threading edge (a-type) dislocation (5/7 ring) in GaN, by defect", "Ga vacancy at the dislocations of GaN, by dislocation"], "definition": "The defect's energy in the perfect crystal less that at its best place found at the core, each over the same cell without it, so that a positive value means attraction. The defect is defined by the atoms added and removed, and may take any shape. The main value has the Fermi level 51% of the way up each method's own gap, which is about as near to the middle as the clean cores stay neutral in HSE06, and on each side the charge that HSE06 makes stable there, among those found. The cores' own bands keep their filling.", "cell": "A periodic cell of 680 atoms, 10.4 Å long along the line, has two straight dislocations of opposite sign. Each lies 17 Å from the nearest other, and the cell was strained to cancel its mean stress, except along the line. One dislocation takes the defect.", "method": "Plane-wave PAW DFT in our DFT code, at 0 K, with no vibrations or spin–orbit coupling. Every run has a cutoff of 330 eV (the middle of its fade, and below the program's default for many elements) and Gaussian smearing of 0.01 eV. r²SCAN relaxed the structures, at its own lattice. The values in HSE06 and a dielectric-dependent r²SCAN hybrid (18.4% exact exchange, which is 1/ε∞ in r²SCAN) are single points on those. Each supercell's energy follows our DFT code's search for lower electronic states, magnetic ones included. The reference is a perfect supercell of 672 atoms with the same length along the line. Forces are under 0.02 eV/Å, at the k-point (¼, ¼, ¼). Charged cells have Kumagai and Oba's correction, with r²SCAN's static permittivity (a mean of 9.9), and the two cells are aligned by the potential at the atoms farthest from the cores. A charge counts only where our own test finds its carriers bound to the defect, and not spread through the cell or along a core. A carrier that only a hybrid's own relaxation would trap is missed.", "search": "At the core the learned potential PET-MAD made 62 relaxations, from unlike sites and from random leaps. At each charge of the main search another learned potential relaxed 42 starts. In 160 more in all, a neighbour had filled the vacancy. DFT relaxed 37 structures: the lowest of those and some sites picked for their strain or bonding, and at other charges its own lowest and some with a bond opened. The perfect crystal was searched likewise, with 13 in DFT.", "known_errors": "This kind of calculation missed its small check against measurements. In Si, r²SCAN binds neutral O 44% and neutral B 90% more strongly than measured, and neutral Au 53% more weakly, though measurements average over sites. A weaker check of sites, mostly against images of nitride alloys, passed with 9 of 10: in eight cases in GaN, AlN and diamond (four from one experiment) r²SCAN puts the solute on the observed side of the core, as its size alone would, and in GaN it picks the dislocation that gathers more Al, but not the one that gathers more Mg. Binding energies in other hosts, and the charge levels, are unchecked. In 15 repeats, a cell with 1.8 times the atoms changed r²SCAN's binding by 0.025 eV (3%) on average, and by up to 0.08 eV (20%) for a charged dopant in GaAs. In 5, a longer line changed it by 0.016 eV (1%) on average. In 29 random cases, two searches from different seeds, one twice as wide and neither with exchanges of atoms, gave main values within 0.05 eV in 25. For a vacancy and an interstitial in SiC they differed by 0.6 and 0.7 eV (19 and 66%). In 6 cases the energy at some charge differed by over 0.1 eV, so the other charges and the levels are less sure. On 67 bindings in 14 semiconductors, r²SCAN in VASP differed by 0.024 eV (2%) on average, and at most by 0.18 eV (43%), for Cu in InP. That leaves out five in which VASP ended in another spin state, and those in which it gave no value. In 58 tests of r²SCAN, PBEsol and RPBE on small cells, these settings gave forces within 0.5% of those at 600 eV with the default cores.", "charge": {"at_the_core": 1, "in_the_perfect_crystal": -1}, "binding_energy_eV": {"r²SCAN": 5.15, "HSE06": 5.71, "dielectric-dependent r²SCAN hybrid": 5.22}, "agreement": "All find attraction. They span 0.56 eV, or 10% of their mean size.", "by_charge": {"+3": {"r²SCAN at the core": "changes the other dislocation's bonds, probably by passing carriers to it", "r²SCAN in the perfect crystal": "1 N + 3 Ga at 2.09–2.31 Å from the defect's middle, 0.0 μB"}, "+2": {"r²SCAN at the core": "not calculated", "r²SCAN in the perfect crystal": "3 Ga + 1 N at 2.02–2.12 Å from the defect's middle, 1.0 μB, and metastable, as freeing carriers to a band gains 0.17 eV"}, "+1": {"r²SCAN at the core": "1 Ga + 2 N at 1.61–1.74 Å from the defect's middle, 0.0 μB", "r²SCAN in the perfect crystal": "4 N at 2.19–2.20 Å from the defect's middle, 0.0 μB", "binding_eV": {"r²SCAN": 6.5, "HSE06": 6.8}}, "0": {"r²SCAN at the core": "1 Ga + 2 N at 1.66–1.75 Å from the defect's middle, 1.0 μB", "r²SCAN in the perfect crystal": "4 N at 2.13–2.14 Å from the defect's middle, 3.0 μB", "binding_eV": {"r²SCAN": 5.35, "HSE06": 5.73}}, "−1": {"r²SCAN at the core": "2 N + 1 Ga at 1.70–1.78 Å from the defect's middle, 0.0 μB", "r²SCAN in the perfect crystal": "4 N at 2.06–2.18 Å from the defect's middle, 2.0 μB", "binding_eV": {"r²SCAN": 4.53, "HSE06": 4.87}}, "−2": {"r²SCAN at the core": "2 N + 1 Ga at 1.80–2.12 Å from the defect's middle, 1.0 μB, and metastable, as freeing carriers to a band gains 0.91 eV", "r²SCAN in the perfect crystal": "4 N at 2.11–2.18 Å from the defect's middle, 1.0 μB"}, "−3": {"r²SCAN at the core": "2 N + 1 Ga at 1.87–2.14 Å from the defect's middle, 0.0 μB, and metastable, as freeing carriers to a band gains 1.43 eV", "r²SCAN in the perfect crystal": "4 N at 2.09–2.17 Å from the defect's middle, 0.0 μB"}}, "charge_levels": {"about": "Transitions between the charges that count, in eV above the perfect crystal's valence edge, so with no shallow, hydrogen-like ones. HSE06 has only the charges that r²SCAN makes stable, or nearly so, in or near its gap, at the core or in the crystal. The core's are given only within the window in which the clean core stays neutral, as judged by the clean array's bands and by opening a bond to trap two carriers, with like trials of one.", "r²SCAN": {"crystal's_gap": 2.37, "in_the_perfect_crystal": {"+3/0": 0.07, "0/−1": 1.0, "−1/−2": 1.33, "−2/−3": 1.77}, "window": [1.14, 1.99], "at_the_core": {"+1/0": 1.21, "0/−1": 1.83}, "binding_eV_with_the_Fermi_level_at_the_window's_ends": [5.29, 3.64]}, "HSE06": {"crystal's_gap": 3.21, "in_the_perfect_crystal": {"+3/0": 0.79, "0/−1": 1.47, "−1/−2": 1.78, "−2/−3": 2.27}, "window": [1.6, 2.8], "at_the_core": {"+1/0": 1.78, "0/−1": 2.33}, "binding_eV_with_the_Fermi_level_at_the_window's_ends": [5.78, 3.32]}}, "by_place": {"about": "r²SCAN's binding at each unlike place that it relaxed, with the charge −3 there and in the perfect crystal. It leaves out 4 where the defect didn't hold that charge or the other dislocation changed, which may be lower. A vacancy that hopped has no volume here.", "columns": ["x from the core's middle (Å)", "y", "the clean site's volume (% over the crystal's)", "nearest atoms", "binding (eV)"], "rows": [[-1.0, 0.0, 12.8, "2 N + 1 Ga at 1.87–2.14 Å from the defect's middle", 1.46], [1.2, 0.0, null, "2 N + 1 Ga at 1.88–2.11 Å from the defect's middle", 1.45], [-13.5, 0.7, 0.1, "4 N at 2.10–2.17 Å from the defect's middle", -0.12, "between the dislocations"]]}, "structures_in_r²SCAN": {"about": "Of the main states. Atoms are given in Å from the middle of the defect, with z along the line, and at the core y normal to {1-100}. The crystal's nearest neighbours are 1.95 Å apart.", "clean_core": {"period_ang": 5.18, "in_5.18_ang_of_line": {"rings_of_3_4_5_or_7_atoms": {"4": 1, "5": 2, "7": 2}, "atoms_without_their_four_usual_neighbours": {"Ga bonded to 1 Ga and 3 N": 2, "N bonded to 3 Ga and 1 N": 2}}, "shortest_and_longest_bonds_ang": {"Ga–N": [1.87, 2.1], "Ga–Ga": [2.23, 2.23], "N–N": [1.57, 1.57]}, "least_and_greatest_bond_angle_deg": [81, 135]}, "at_the_core": {"ang_from_the_core's_middle": 1.2, "side": "level with its middle", "nearest_atoms": "1 Ga + 2 N at 1.61–1.74 Å from the defect's middle", "moment_added_to_the_cell_muB": 0.0, "charge_correction_eV": 0.06, "atoms": ["Ga -1.59 -0.23 0.01", "N 1.01 1.17 -0.55", "N 0.14 -1.64 -0.57", "N -1.76 -0.08 2.01", "Ga 2.71 0.39 0.04", "N -0.50 -0.03 2.78", "Ga 1.01 1.18 -2.45", "Ga 0.73 2.95 0.06", "Ga 1.73 -2.54 0.07", "Ga 0.26 -1.80 -2.49", "Ga 1.07 1.20 2.63", "Ga -1.09 -2.95 0.05", "N -2.52 -1.84 -0.58", "N -3.09 1.06 -0.53", "Ga 0.27 -1.87 2.72", "N -0.36 -0.07 -3.37", "N 2.76 0.37 2.02", "N 3.15 -1.43 -0.57"]}, "in_the_perfect_crystal": {"nearest_atoms": "4 N at 2.06–2.18 Å from the defect's middle", "ang_off_its_site": 0.0, "host_atoms_that_moved_over_0.3_bonds": 0, "moment_added_to_the_cell_muB": 2.0, "charge_correction_eV": 0.06, "atoms": ["N 0.02 0.01 2.06", "N -1.71 -0.99 -0.72", "N 1.78 -1.02 -0.73", "N 0.00 2.05 -0.73", "Ga -1.55 -0.90 2.53", "Ga 1.56 -0.90 2.56", "Ga 0.00 1.80 2.56", "Ga -3.14 -0.01 -0.02", "Ga -1.58 -2.71 -0.02", "Ga -1.59 -0.92 -2.58", "Ga 1.56 -2.77 0.01", "Ga -1.62 2.74 0.01", "Ga 3.19 0.02 0.02", "Ga 1.61 2.75 0.02", "Ga 1.57 -0.91 -2.63", "Ga -0.01 1.81 -2.63", "N -0.01 0.00 -3.27"]}}, "run_times": ["r²SCAN relaxation of the host alone in the dipole's cell, with a search for lower electronic states, in our DFT code (680 atoms): 716 s on 32 vCPUs (AMD EPYC).", "a search of a defect's sites and shapes, with the learned potential PET-MAD, 2 runs (672 to 680 atoms): 213 to 439 s each on 16 vCPUs (AMD EPYC).", "r²SCAN relaxation of the defect in the dipole's cell, with a search for lower electronic states, in our DFT code, 35 runs (679 atoms): 1,030 to 10,375 s each on 32 vCPUs (AMD EPYC, Intel Xeon).", "relaxations with a learned potential, and not DFT, 24 runs (671 to 679 atoms): 6 to 21 s each on one shared H100.", "r²SCAN relaxation of the defect in the dipole's cell, with a search for lower electronic states, in our DFT code, 2 runs (679 atoms): 51 to 279 s each on one H100.", "HSE06 single point of the defect in the dipole's cell, with a search for lower electronic states, in our DFT code, 3 runs (679 atoms): 79 to 82 s each on one H200.", "HSE06 single point of the host alone in the dipole's cell, with a search for lower electronic states, in our DFT code (680 atoms): 82 s on one H200.", "r²SCAN relaxation of carriers that the clean core traps, in the dipole's cell, with a search for lower electronic states, in our DFT code, 8 runs (680 atoms): 849 to 7,930 s each on 32 vCPUs (AMD EPYC, Intel Xeon).", "HSE06 single point of carriers that the clean core traps, in the dipole's cell, with a search for lower electronic states, in our DFT code (680 atoms): 81 s on one H200.", "HSE06 single point of carriers that the clean core traps, in the dipole's cell, with a search for lower electronic states, in our DFT code, which lacked memory, which ended unfinished, 2 runs: 1,115 to 1,373 s each on 60 vCPUs (Intel Xeon).", "HSE06 single point of carriers that the clean core traps, in the dipole's cell, with a search for lower electronic states, in our DFT code (680 atoms): 106 s on one H100.", "HSE06 single point of carriers that the clean core traps, in the dipole's cell, with a search for lower electronic states, in our DFT code (680 atoms): 3,462 s on 32 vCPUs (Intel Xeon).", "dielectric-dependent r²SCAN hybrid single point of the defect in the dipole's cell, with a search for lower electronic states, in our DFT code (679 atoms): 106 s on one H200.", "dielectric-dependent r²SCAN hybrid single point of the host alone in the dipole's cell, with a search for lower electronic states, in our DFT code (680 atoms): 101 s on one H200.", "r²SCAN relaxation of the host alone in the perfect supercell, with a search for lower electronic states, in our DFT code (672 atoms): 531 s on 32 vCPUs (AMD EPYC).", "r²SCAN relaxation of the defect in the perfect supercell, with a search for lower electronic states, in our DFT code, 6 runs (671 atoms): 727 to 14,250 s each on 32 vCPUs (AMD EPYC, Intel Xeon).", "r²SCAN relaxation of the defect in the perfect supercell, with a search for lower electronic states, in our DFT code, 7 runs (671 atoms): 38 to 242 s each on one H100.", "HSE06 single point of the defect in the perfect supercell, with a search for lower electronic states, in our DFT code (671 atoms): 89 s on one H100.", "HSE06 single point of the host alone in the perfect supercell, with a search for lower electronic states, in our DFT code (672 atoms): 81 s on one H100.", "HSE06 single point of the defect in the perfect supercell, with a search for lower electronic states, in our DFT code, 5 runs (671 atoms): 81 to 95 s each on one H200.", "dielectric-dependent r²SCAN hybrid single point of the defect in the perfect supercell, with a search for lower electronic states, in our DFT code (671 atoms): 157 s on one H200.", "dielectric-dependent r²SCAN hybrid single point of the host alone in the perfect supercell, with a search for lower electronic states, in our DFT code (672 atoms): 99 s on one H200."]}